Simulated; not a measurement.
{"formula": "ZnBeSe2", "space_group": "I-42d", "property": "point defect", "of": {"defect": "Li on Zn's site"}, "method": {"name": "r²SCAN supercell at one k-point, searched from several starting structures in PBEsol, corrected for its size, and set against HSE06's band edges", "program": "VASP 6.6.1, with our DFT code for the band edges and the permittivity, and pydefect 0.10.1 for the correction", "known_error": "Twenty-four acceptors' levels were 0.26 eV from measured ones on average, and mostly too deep, and localised holes were up to 0.8 eV too deep; formation energies were 0.5 eV off for Schottky and Frenkel pairs, nearly all in halides, and a like calculation of neutral oxygen vacancies was 0.8 eV off."}, "notes": ["Charges from +1 to −1 were calculated, in a supercell of 48 atoms whose images lie 10.1 Å apart. There, at one mean-value k-point, away from Γ, VASP relaxed eight defect structures with PBEsol, and then, with r²SCAN, the best at each charge that the defect held. A relaxation stops, often at its first step in the second functional, once it is predicted to gain under 4 meV more in the first or 8 meV in the second, and that gain is counted. One that runs out of steps may have up to 50 meV left. The size correction (after Kumagai and Oba) uses a static permittivity of 8.6 to 8.7 by axis.", "The remaining notes are on the crystal's structure and ground state.", "The gap in r²SCAN is typically 20 to 30% too narrow, by our tests."], "caution": "Some of these results are doubtful; see the notes after them.", "values": {"host_band_gap_eV": 3.61, "stable_charges": [0, -1], "further_charges_may_be_stable": true, "transition_levels": [{"charges": "0/-1", "above_valence_band_eV": 0.29, "below_conduction_band_eV": 3.31}], "formation_energy_with_fermi_level_at_valence_band_top_eV": {"0": 1.03, "-1": 1.32}, "formation_energy_with_fermi_level_in_mid_gap_eV": -0.48, "growth_for_these_energies": {"favours_the_defect": "most", "chemical_potentials_from_elements_at_0_K_eV": {"Li": -2.14, "Zn": -1.7}, "in_equilibrium_with": ["the phases into which the crystal would decompose, in its place", "elemental Se", "solid ZnSe from the Materials Project", "solid Li₂Se from the Materials Project"]}, "unpaired_electrons": {"0": 1, "-1": 0}}, "structure": {"cell": {"a": 5.434, "c": 10.711}, "sites": [["Zn", "4a", 0, 0, 0], ["Be", "4b", 0, 0, 0.5], ["Se", "8d", 0.2815, 0.25, 0.125]], "relaxed_in": "r²SCAN", "starting_structure": "a calculated one, made by putting other elements into a structure from the Materials Project or the Crystallography Open Database and relaxing it with the learned potential PET-OMat"}, "ground_state": {"method": "r²SCAN", "program": "our DFT code", "energy_above_hull_meV_per_atom": 10, "magnetic_order": "none"}, "notes_on_the_results": {"notes": ["Aligned by the mean electrostatic potential, HSE06's valence-band top lies 0.34 eV below r²SCAN's, and its conduction-band bottom 0.11 eV above r²SCAN's, whose gap is 3.16 eV with the supercell's settings. Unless it is said below, a deep level stays put while those edges move, so its depth changes by that edge's shift.", "At the level (0/−1) the hole is localised on a single Se (one with 2 Be, 1 Li and 1 Zn neighbours), though it is at the point of spreading. Its energy is taken from the orbital that it empties, in the distorted cell with that orbital filled, since r²SCAN would spread it out, and moves with the valence-band top from r²SCAN to HSE06. In our tests holes that spread this far over their neighbours came out 0.2 to 0.3 eV too deep in a cell of the usual size. So this acceptor may really be shallow. It isn't known whether the defect can turn positive, since no starting structure put a second hole into the first one's distortion.", "At a charge of −1, it has 4 Se at 2.46 Å, where Zn had 4 Se at 2.45 Å. At a charge of 0 the defect has the localised hole. 46% of its orbital is on one Se, with 21% in all on three more Se nearby. The first Se's 2 bonds to Be, of 2.21 Å, lengthen by between 0.04 and 0.08 Å, its bond to Zn, of 2.41 Å, lengthens by 0.06 Å, and its bond to Li, of 2.46 Å, lengthens by 0.30 Å. The Se moves 0.20 Å relative to those neighbours.", "These energies put the crystal 10 meV per atom above its competing phases of other formulas, which is within the functional's error, so it is taken as level with them, which narrows the chemical potentials' range or fixes them.", "The following capture's numbers are only for information, and aren't settled, since the carrier is loosely trapped, and in GaN such a one's emission came out 0.8 eV too low. At a charge of 0 the defect can capture an electron from the conduction-band bottom, which frees 3.31 eV. The atoms then move, by 2.1 amu^½ Å in mass-weighted distance, and give 0.37 eV to phonons, so the emission peaks at 2.94 eV. Of that relaxation, 0.10 eV is the correction for the cell's size, mostly for the ions' polarisation beyond it. The motion and its forces are only those within the cell. By the forces that set off that motion, the phonons' mean energy is 42 meV, and so the Huang–Rhys factor is 8.9. That makes the band 0.29 eV wide at half its height in the cold, and 0.36 eV at 300 K. The two states' parabolas cross 5.8 eV up, which is the classical barrier to capture without light. Any error in HSE06's gap passes into these energies.", "With the Fermi level less than 2.29 eV below the conduction-band bottom its energy is below zero, so it would form until it had pushed the Fermi level back.", "Only the nearest neighbours are listed, so longer bonds may be left out. HSE06 often makes so wide a gap too narrow, by a few tenths of an eV or, in the widest, by over 2 eV, so levels may lie further from one edge or both than is given, and one just inside the true gap may be missed. The edges' error also passes into the formation energies of charged states, and of those with a shallow or localised carrier."]}, "run_times": {"this_property": ["Our DFT code, r²SCAN single point (8 atoms, 75 k-points): 7 s on 4 vCPUs (AMD EPYC).", "Our DFT code, HSE06 single point with band energies (8 atoms, 32 k-points, bands at 1 k-point): 26 s on 16 vCPUs (AMD EPYC).", "Our DFT code, r²SCAN single point with band energies (8 atoms, 147 k-points, bands at 4 k-points): 8 s on 4 vCPUs (AMD EPYC).", "Our DFT code, r²SCAN DFPT Γ-point phonons, permittivity and Born charges with their ground state (8 atoms, 75 k-points, further k-points of its own for the field's response): 17 s on 16 vCPUs (AMD EPYC).", "pydefect, finite-size charge corrections, 10 runs: 2 to 3 s each on 4 vCPUs (AMD EPYC), summing to 23 s.", "Its runs, timed or not, include those on the perfect crystal, and any on an element, but not those behind its hull of competing phases."]}}